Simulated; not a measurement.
{"formula": "Li2MnV(P2O7)2", "space_group": "P1", "property": "band gap", "method": {"name": "HSE06, without phonons or spin–orbit coupling", "program": "dft", "known_error": "In our tests on 44 magnetic insulators of 3d metals, HSE06 missed the measured gap, mostly an edge of absorption, by 0.7 eV on average, and was usually too wide."}, "notes": ["The least direct gap is taken within one spin.", "HSE06 can hold up moments and open a false gap in a compound that is really a metal, as many with one d electron or a mixed valence are.", "Coordinates of k are in the reciprocal axes of the conventional cell.", "The remaining notes are on the crystal's structure and ground state.", "r²SCAN+U can choose the wrong magnetic order, or give one to a crystal that really has none."], "caution": "The crystal's structure or ground state is in some doubt; see the notes after the results.", "structure": {"cell": {"a": 4.776, "b": 7.018, "c": 8.176, "alpha": 88.24, "beta": 89.44, "gamma": 70.86}, "sites": [["Li", "1a", 0, 0, 0], ["Li", "1a", 0.3483, 0.6537, 0.5042], ["Mn", "1a", 0.9612, 0.0571, 0.6407], ["V", "1a", 0.3888, 0.602, 0.1414], ["P", "1a", 0.385, 0.2375, 0.4277], ["P", "1a", 0.5794, 0.8072, 0.8176], ["P", "1a", 0.7728, 0.8446, 0.323], ["P", "1a", 0.9665, 0.4156, 0.93], ["O", "1a", 0.0464, 0.2145, 0.8498], ["O", "1a", 0.105, 0.187, 0.4679], ["O", "1a", 0.2282, 0.4841, 0.9654], ["O", "1a", 0.3107, 0.4402, 0.3404], ["O", "1a", 0.3647, 0.855, 0.6734], ["O", "1a", 0.4244, 0.8237, 0.9816], ["O", "1a", 0.5604, 0.7235, 0.3187], ["O", "1a", 0.574, 0.0781, 0.2988], ["O", "1a", 0.5694, 0.2284, 0.5809], ["O", "1a", 0.7689, 0.5756, 0.7939], ["O", "1a", 0.7784, 0.42, 0.0829], ["O", "1a", 0.7918, 0.9296, 0.8151], ["O", "1a", 0.9315, 0.819, 0.4846], ["O", "1a", 0.9824, 0.8104, 0.1768]], "relaxed_in": "r²SCAN+U (U = 1.7 eV on Mn and 1 eV on V)", "starting_structure": "a calculated one from the Materials Project"}, "values": {"band_gap_eV": 2.11, "gap_type": "indirect", "valence_top_at": "zone-boundary point k = (0.5, 0.5, 0.5)", "conduction_bottom_at": "zone-boundary point k = (0, 0, 0.5)", "least_direct_gap_eV": 2.18, "least_direct_gap_at": "zone-boundary point k = (0.5, 0.5, 0.5)", "sizes_of_the_largest_moments_within_atomic_spheres_μB": {"Mn": 3.35, "V": 1.54}}, "ground_state": {"method": "r²SCAN+U", "program": "dft", "energy_above_hull_meV_per_atom": 2, "band_gap_eV": 0.6, "magnetic_order": "ferromagnetic", "kind_of_order_is_decided_in_this_method": false}, "notes_on_the_results": {"notes": ["Both edges belong to the majority spin.", "The remaining notes are on the crystal's structure and ground state.", "The magnetic order is undecided, since the lowest states are too close to rank with confidence."]}, "run_times": {"this_property": ["HSE06 single point with band energies (22 atoms, 30 k-points, bands at 8 k-points, spin-polarised): 2.2 min on 16 vCPUs (Intel Xeon)."]}}